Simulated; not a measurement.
{"formula": "ZnTe", "space_group": "F-43m", "property": "the gap in a hybrid made for molecules, with unscreened exchange at long range", "method": {"name": "a long-range corrected hybrid, starting from the crystal as relaxed in r²SCAN+rVV10", "program": "dft", "settings": {"hybrid": "LC-wPBE"}, "run_in": "LC-ωPBE", "as_run": ["The DFT code calculated the crystal as relaxed in r²SCAN+rVV10, with no atom moved, in LC-ωPBE, which has no exact exchange at short range and 100% at long range, on PBE."], "in_general": "CAM-B3LYP (Yanai et al., 2004) and LC-ωPBE (Vydrov and Scuseria, 2006) lack a crystal's screening. Spin–orbit coupling and zero-point motion are left out. Allowing for those, in our tests CAM-B3LYP's gaps were 1 to 3 eV too wide in semiconductors and main-group oxides, and LC-ωPBE's 4 to 5, reaching 5 and 7 with partly filled d shells. CAM-B3LYP was within about 1 eV in alkali halides and alkaline-earth fluorides. The DFT code gives the levels and the moments. Our own scripts find the band edges, taking levels between the k-mesh's points from a like hybrid of shorter range.", "caveats": ["Spin–orbit coupling, which is left out, may narrow this gap. In our tests on 257 tellurides, pooled over methods from PBE and r²SCAN to hybrids and G₀W₀, it took 0.2 eV off the gap in the median, and up to 0.6."]}, "notes": ["The DFT code calculated the crystal as relaxed in r²SCAN+rVV10, with no atom moved, in LC-ωPBE, which has no exact exchange at short range and 100% at long range, on PBE."], "values": {"band_gap_by_LC-ωPBE_in_eV": 6.73}, "structure": {"cell": {"a": 6.082}, "sites": [["Zn", "4a", 0, 0, 0], ["Te", "4c", 0.25, 0.25, 0.25]], "relaxed_in": "r²SCAN+rVV10", "starting_structure": "a measured one from the Crystallography Open Database"}, "notes_on_the_results": {"notes": ["Band gap (LC-ωPBE): 6.73 eV, direct, at Γ. Spin–orbit coupling, which is left out, may narrow this gap. In our tests on 257 tellurides, pooled over methods from PBE and r²SCAN to hybrids and G₀W₀, it took 0.2 eV off the gap in the median, and up to 0.6. r²SCAN+rVV10's own gap is 1.83 eV, and direct."]}, "run_times": {"this_calculation": ["LC-ωPBE single point (2 atoms, 6×6×6 k-mesh): 15 s on 16 vCPUs (Intel Xeon).", "The DFT code, double-range-separated hybrid single point with band energies (2 atoms, 6×6×6 k-mesh, bands at 3 k-points): 10 s on 16 vCPUs (Intel Xeon).", "Together these used 6.7 vCPU-minutes."]}}